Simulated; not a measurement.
{"formula": "Ta2WCr", "space_group": "Fm-3m", "property": "magnetic ground state among collinear orders", "method": {"name": "r²SCAN", "program": "dft", "known_error": "On metals of V to Ni other than oxides and halides in our tests, it told rightly whether a magnet has a net moment or is an antiferromagnet in 82 of 96, made strong magnets' net moments 14% too large on average, and gave moments to 13 of 22 that have no magnetic order. Its competing phases and elements may have used any of our builds. Put on one zero, their energies agreed within 0.13 meV per atom in nine of ten, but about one magnetic run in fifty ended in another state."}, "notes": ["The moments are spins alone, and a site's is that within a sphere whose radius is about 0.4 of its atom's shortest bond.", "The values with spin–orbit coupling rest on a further run, with no atom moved and the spins started along c. All the others leave it out.", "r²SCAN puts the magnetic metals Cr, Fe and Co too low in energy beside many of their compounds, so one that has been made can seem unstable, most of all where that element is among its competing phases.", "Plain r²SCAN's moments in the antiferromagnetic metals that we tested were about right where the measured ones are large, but 1 to 2 μB too high where those are about 2 μB or less. Plain r²SCAN also gives moments, small or large, to many metals that have no magnetic order."], "caution": "Some of these results are doubtful; see the notes after them.", "structure": {"cell": {"a": 6.352}, "sites": [["Ta", "8c", 0.25, 0.25, 0.25], ["W", "4a", 0, 0, 0], ["Cr", "4b", 0.5, 0.5, 0.5]], "relaxed_in": "r²SCAN", "starting_structure": "a calculated one from the Alexandria database"}, "values": {"magnetic_order": "antiferromagnetic", "kind_of_order_is_decided_in_this_method": true, "net_moment_μB_per_formula_unit": 0.0, "site_moments_μB": {"W": [0.07, -0.07], "Cr": [1.49, -1.49]}, "with_spin_orbit": {"sizes_of_spin_moments_μB": {"Cr": 1.55}}, "without_it_on_the_same_k_points": {"sizes_of_spin_moments_μB": {"Cr": 1.54}}, "list_of_orders": [{"order": "the ground state's order (spins opposed in 2/3 of the Cr–Cr pairs at 4.48 Å and none at 6.34 Å)", "energy_meV_per_magnetic_atom": -39}, {"order": "spins opposed in 2/3 of the Cr–Cr pairs at 4.48 Å and 1/3 at 6.34 Å", "energy_meV_per_magnetic_atom": -21}, {"order": "spins opposed in half of the Cr–Cr pairs at 4.48 Å and all at 6.34 Å", "energy_meV_per_magnetic_atom": -14.0}, {"order": "parallel spins (0.9 μB on Cr)", "energy_meV_per_magnetic_atom": 0}]}, "ground_state": {"method": "r²SCAN", "program": "dft", "energy_above_hull_meV_per_atom": 89}, "notes_on_the_results": {"notes": ["By their coarse meshes of k-points, the list's energies can be several meV off.", "Spins are opposed in 2/3 of the Cr–Cr pairs at 4.49 Å and in none at 6.35 Å. The spins form alternating (100) layers, 3.2 Å apart.", "This is the lowest state found from eight collinear starts. The list's distances and energies, per Cr, are from rougher runs with fewer k-points, on the structure relaxed from parallel spins. With the two compared states relaxed and with the full k-points, this state lies 39 meV per Cr below parallel spins. The list leaves out the state without moments, which lies at +3.0.", "In its magnetic order, a distortion strains the crystal by up to 0.7%, which is averaged out in the structure that is given."]}}